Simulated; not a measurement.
{"formula": "RuAs2", "space_group": "Pnnm", "property": "Raman spectrum", "method": {"name": "harmonic modes at Γ, from force constants, Born charges and Raman tensors by perturbation theory in r²SCAN, with Placzek's formula for a powder's areas at 532 nm and 300 K, off resonance", "program": "The DFT code, with our own scripts for the modes, their symmetries and their areas", "known_error": "In our tests on 40 insulators, half of 110 measured Raman lines were met within 1.4%, and nine in ten within 7%; the line of largest area was the one that is measured strongest in 8 of 10 crystals (whose spectra we took from memory), and no efficiency was set against a measured one."}, "notes": ["Strongest means of largest area. Widths aren't calculated, and a narrow line may stand taller.", "Only a few kinds of bond are examined in naming a mode's motion, so it may also stretch others."], "caution": "Some of these results are doubtful; see the notes after them.", "structure": {"cell": {"a": 5.435, "b": 6.202, "c": 3.001}, "sites": [["Ru", "2a", 0, 0, 0], ["As", "4g", 0.1708, 0.3668, 0]], "relaxed_in": "r²SCAN", "starting_structure": "a measured one from the Crystallography Open Database"}, "values": {"lines_allowed_by_symmetry": 6, "strongest_line_cm-1": 150, "strongest_line_percent_of_area": 35, "strongest_line_efficiency_1e-9_per_cm_per_sr": 2400, "total_efficiency_1e-9_per_cm_per_sr": 6900, "lines": [{"frequency_cm-1": 150, "symmetry": "B2g", "area_percent_of_strongest": 100, "kinetic_energy_and_motion": "As 100%"}, {"frequency_cm-1": 158, "symmetry": "B3g", "area_percent_of_strongest": 39, "kinetic_energy_and_motion": "As 100%"}, {"frequency_cm-1": 248, "symmetry": "Ag", "area_percent_of_strongest": 51, "kinetic_energy_and_motion": "As 100%; stretches As–As"}, {"frequency_cm-1": 255, "symmetry": "Ag", "area_percent_of_strongest": 92, "kinetic_energy_and_motion": "As 100%; stretches Ru–As"}, {"frequency_cm-1": 278, "symmetry": "B1g", "area_percent_of_strongest": 5, "kinetic_energy_and_motion": "As 100%; stretches As–As"}, {"frequency_cm-1": 302, "symmetry": "B1g", "area_percent_of_strongest": 1, "kinetic_energy_and_motion": "As 100%; stretches Ru–As"}], "optical_modes_by_where_symmetry_allows_them": {"Raman": "2Ag + 2B1g + B2g + B3g", "infrared": "B1u + 3B2u + 3B3u", "neither Raman nor infrared": "2Au"}, "mean_electronic_permittivity": 19.77}, "ground_state": {"method": "r²SCAN", "program": "dft", "energy_above_hull_meV_per_atom": 0, "magnetic_order": "none"}, "notes_on_the_results": {"notes": ["The line at 255 cm⁻¹ is 92% as strong as the strongest, so a small error could make them change places.", "In the vibration at 150 cm⁻¹, with the largest move of an atom taken as 0.1 Å, the first-order changes of length include −0.06 to +0.06 Å for Ru–As (2.46 to 2.48 Å long).", "With a least direct gap of only 0.95 eV in r²SCAN, the Raman strengths are rough, and in our test a gap of 1.2 eV gave ZnO the wrong strongest line. They grow fast as a gap narrows, so any error in the gap shows in them, and a laser of 2.33 eV that is near the real gap, or above it, gives other strengths, by resonance.", "A separate calculation of its harmonic spectrum, by frozen waves, found no imaginary mode at its own wavevectors.", "The remaining notes are on the crystal's structure and ground state.", "At its size, the gap in r²SCAN is typically 20 to 40% too narrow, by our tests, and can be under half the real one."]}, "run_times": {"this_property": ["r²SCAN DFPT Γ-point phonons, permittivity and Born charges with their ground state (6 atoms, 224 k-points, further k-points of its own for the field's response): 34 s on 16 vCPUs (AMD EPYC).", "r²SCAN DFPT Raman tensors and χ⁽²⁾ with their ground state (6 atoms, 160 k-points, 1,152-point k-mesh for the density and further k-points of its own for the field's response): 2.2 min on 16 vCPUs (AMD EPYC).", "Together these used 44 vCPU-minutes."]}}